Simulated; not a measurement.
{"property": "migration barrier of a dopant or an impurity", "host": "ZnS", "host_structure": "zinc-blende", "guest": "P", "defect": "interstitial P", "charge": -1, "unpaired_electrons": 0, "choice_of_charge": "A rough first look in r²SCAN tried the charges +3, +1, 0 and −1. This one was taken as the lowest of those over part of the gap. It needn't be the stable one at a given Fermi level.", "definition": "The highest point of the lowest path that was found on which the guest can travel without end in at least one direction, counted from the defect's lowest form (a form is a relaxed local minimum), at a fixed charge and spin. As for diffusion in equilibrium, the path needn't pass through that form, though a guest that starts there has to get out of it first. The guest may take a host atom's site while that atom stays beside it (within 3.3 Å for the lowest form, unless the path has a lower one, and about 4.7 Å on the way, or 0.3 Å more in the larger cell). It leaves out the energy to form the defect, and any trapping at others.", "method": "Plane-wave PAW DFT in our DFT code, on the host's r²SCAN lattice, with the supercell fixed and all atoms free. Forms were relaxed from many starts and joined by climbing-image elastic bands, in r²SCAN at 420 eV, in 64 sites with 2×2×2 k-points. The search then went on from its low forms and hops in 216 sites with one mean-value k-point. In all it took 107 relaxations and 82 bands in r²SCAN. r²SCAN's barrier is from single points on the deciding structures, at 520 eV with 2×2×2 k-points. HSE06's adds to each of those the change from r²SCAN to HSE06 in the 64-site cell, where both relaxed the forms and the bands. HSE06 had no search of its own. The barrier has no spin polarisation. Single points at 420 eV, with the searches' k-points, then tested the lowest form and the highest saddle against r²SCAN's triplet and, if that lay under 2.5 eV above, against a start with opposite spins. Warnings about magnetism can come from those. A charged cell has a uniform background, and no correction, which would nearly cancel in a barrier. There is no zero-point, thermal, spin–orbit or added dispersion term.", "known_errors": "Against measured barriers of interstitials, r²SCAN missed 13 in covalent semiconductors, mostly silicon, by 0.11 eV on average (at worst 0.75 too low); 5 of H, Li and He in TiO₂, SnO₂ and In₂O₃ by 0.42 eV on average (at worst 1.15 too low); and 10 loosely measured ones, most in nitrides, by 0.43 eV on average (at worst 1.15 too low). HSE06 did about as well. None was of a halogen or in HfO₂, ZrO₂ or Al₂O₃, and a measured barrier can include trapping or be along a harder direction. The search can miss a lower form or path. A second one, with other random starts and twice the effort, moved 3 of 97 barriers by over 0.1 eV. VASP, on the same structures, came within 0.02 eV of 18 r²SCAN barriers of closed-shell defects in hosts with a gap, on average, and 0.11 at worst.", "migration_barrier_eV": {"r2SCAN": 0.83, "HSE06": 0.81}, "r2SCAN_barrier_is_for_travel": "in all three dimensions", "directions": {"about": "These are r²SCAN's as relaxed, and those by extent count from form A. Directions and planes are in the conventional cell, and stand for their equivalents, which together may span more dimensions than one path does. All but the lowest had a lighter search, and so are upper bounds.", "r2SCAN_barriers_by_extent_of_travel_eV": {"in all three dimensions": 0.84}}, "path": {"about": "Structures and energies here are r²SCAN's as relaxed, before the final single points, and energies count from form A. A letter stands for all of a form's copies by symmetry, and a hop may be taken either way. Up to five of the lowest forms are listed, with those on the path. Other atoms than those named may lie well off their sites.", "forms": {"A": {"r2SCAN_energy_eV": 0.0, "is": "P 0.7 Å from a site of S, with a displaced S atom 2.1 Å from it. Nearest to the guest are 1 S at 2.08 Å and 3 Zn at 2.26 to 2.29 Å."}, "B": {"r2SCAN_energy_eV": 0.79, "is": "P between the sites. Nearest to the guest are 1 Zn at 2.21 Å, 1 S at 2.26 Å, 1 Zn at 2.43 Å and 1 S at 2.58 Å."}}, "hops": [{"hop": 1, "between": ["B", "A"], "largest_moves": "P by 1.6 Å, Zn by 1.4 Å and S by 1.1 Å", "r2SCAN_energies_along_it_eV": [0.79, 0.79, 0.82, 0.84, 0.64, 0.15, 0.01], "is_the_highest": true}, {"hop": 2, "between": ["B", "B"], "largest_moves": "P by 0.5 Å", "r2SCAN_energies_along_it_eV": [0.79, 0.79, 0.8, 0.79, 0.79]}, {"hop": 3, "between": ["A", "A"], "largest_moves": "S by 1.2 Å and P by 1.1 Å", "r2SCAN_energies_along_it_eV": [0.02, 0.22, 0.73, 0.37, 0.08, 0.0]}, {"hop": 4, "between": ["A", "A"], "largest_moves": "S by 1.8 Å", "r2SCAN_energies_along_it_eV": [0.0, 0.01, 0.07, 0.09, 0.08, 0.02, 0.01]}], "a_sequence_of_hops_that_repeats": [1, 2, 1, 3, 4], "at_the_highest_saddle": "Nearest to the guest are 1 S at 2.12 Å and 2 Zn at 2.25 to 2.38 Å."}, "r2SCAN_as_relaxed_by_sites_in_the_supercell_eV": {"64": 0.82, "216": 0.84, "64, for the larger cell's form and saddle": 0.82}, "structures": {"about": "The cells are the host's r²SCAN ones. The atoms are those within 4.5 Å of the guest, in Å from it, as r²SCAN relaxed them. The saddle needn't lie beside the lowest form.", "space_group": "F-43m (216)", "conventional_cell_ang": [[5.389, 0.0, 0.0], [0.0, 5.389, 0.0], [0.0, 0.0, 5.389]], "supercell_ang": [[0.0, -16.167, 0.0], [-16.167, 0.0, 0.0], [0.0, 0.0, -16.167]], "lowest_form": ["P 0.00 0.00 0.00", "S -0.22 -1.46 -1.46", "Zn -1.79 0.97 0.96", "Zn 1.11 1.13 -1.65", "Zn 1.12 -1.65 1.13", "S -0.38 2.34 2.34", "S 2.49 -0.34 2.47", "S 2.49 2.47 -0.34", "Zn -2.17 -2.13 -2.13", "S -0.38 -3.08 2.29", "S -0.38 2.29 -3.08", "S 2.34 -3.09 -0.34", "S 2.34 -0.34 -3.09", "Zn 0.97 0.98 3.66", "Zn 0.97 3.66 0.97", "S -3.14 -0.41 2.30", "S -3.14 2.30 -0.41", "Zn 3.69 0.99 0.99", "Zn 3.61 -1.72 -1.72", "Zn -1.74 -1.74 3.61", "Zn -1.74 3.62 -1.74"], "highest_saddle": ["P 0.00 0.00 0.00", "S -1.75 1.21 0.06", "Zn 0.46 -1.13 1.88", "Zn 0.56 1.88 -1.34", "Zn -2.31 -0.80 -1.07", "Zn 2.16 1.22 1.07", "S 1.84 -2.37 0.29", "S 1.88 0.45 -2.66", "Zn 3.05 -0.94 -1.16", "S -1.01 -2.22 -2.46", "S 1.68 0.40 3.17", "S 1.64 3.30 0.19", "Zn 0.35 -3.53 -1.07", "Zn -2.62 2.07 1.91", "Zn 0.35 -0.88 -3.80", "S -1.06 -2.31 3.09", "S -1.00 3.20 -2.50", "S -3.66 -2.17 0.29", "S 4.26 0.46 0.26"]}, "warnings_in_any_run_including_those_set_aside": {"cutoff_below_recommended": "The cutoff of 420 eV is below the recommended 500 eV.", "neb_end_point": "The last end point is at least 0.757 eV higher than another geometry on the same side of the energy maximum, so the barrier from this end point is underestimated.", "lost_moment": "An atom or the cell lost its initial magnetic moment."}, "run_times": ["a first look at one charge, with several r²SCAN relaxations side by side, in our DFT code (65 atoms): 817 s on 16 vCPUs (AMD EPYC).", "a stretch of the search, which is many r²SCAN relaxations and elastic bands, in our DFT code, 5 runs (65 to 217 atoms): 5,770 to 6,966 s each on 16 vCPUs (AMD EPYC).", "r²SCAN single point, in our DFT code, 2 runs (65 atoms): 32 to 43 s each on 16 vCPUs (AMD EPYC).", "r²SCAN single point, at the higher cutoff and on the finer mesh, in our DFT code, 5 runs (217 atoms): 279 to 364 s each on 16 vCPUs (AMD EPYC).", "relaxations in r²SCAN and then in HSE06, in our DFT code (65 atoms): 226 s on 16 vCPUs (AMD EPYC).", "elastic bands in r²SCAN and then in HSE06, with their ends' relaxations, in our DFT code, 4 runs (65 atoms): 764 to 1,032 s each on 16 vCPUs (AMD EPYC).", "HSE06 single point, in our DFT code (65 atoms): 143 s on 16 vCPUs (AMD EPYC).", "r²SCAN single points that test a closed shell against spin-polarised states, in our DFT code (217 atoms): 701 s on 16 vCPUs (AMD EPYC).", "r²SCAN and HSE06 single points that test a closed shell against spin-polarised states, in our DFT code, 2 runs (65 atoms): 758 to 816 s each on 16 vCPUs (AMD EPYC)."]}